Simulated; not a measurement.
{"material": "amorphous As₂₉S₇₁", "nominal_atomic_percent": {"As": 29.0, "S": 71.0}, "how_its_cells_were_made": "A learned potential (a NEP) cooled 6 melts of about 100 atoms (starting temperature 1200 K) at 0.7 K/ps, under 0.3 GPa, and another, PET-MAD, annealed them. VASP, in r²SCAN+rVV10 without spin, then relaxed each glass's atoms and volume at 0 K. The melts were cooled under a load, which was chosen to bring six trial glasses near their measured densities. So fast a quench leaves more disorder than a real glass has, and the composition may really crystallise or unmix.", "cell": "Number 2 of 6. One cell's values scatter about the glass's.", "atoms_in_the_cell": {"As": 30, "S": 73}, "structure": {"method": "A learned potential's quench, last relaxed in r²SCAN+rVV10 by our DFT code.", "cubic_cell_side_angstrom": 13.979, "positions_angstrom": {"As": [[1.14, 9.15, 12.11], [4.13, 12.34, 8.64], [10.36, 6.54, 5.82], [2.19, 3.95, 11.63], [12.0, 12.77, 11.61], [9.6, 9.95, 5.87], [13.84, 12.37, 1.06], [6.4, 9.17, 7.31], [11.29, 3.95, 0.17], [13.88, 8.19, 9.29], [3.42, 6.2, 1.91], [12.21, 6.15, 2.26], [4.06, 3.28, 3.58], [13.48, 2.44, 11.97], [13.12, 9.23, 1.84], [4.72, 11.67, 5.44], [2.51, 7.16, 7.0], [6.38, 9.33, 3.6], [4.84, 6.15, 12.53], [10.82, 6.1, 10.57], [11.97, 13.13, 8.11], [6.39, 0.32, 9.86], [6.25, 5.56, 3.88], [8.6, 11.78, 8.6], [6.16, 7.26, 9.83], [4.46, 9.68, 13.22], [9.67, 9.24, 2.28], [5.64, 12.55, 0.55], [13.55, 0.82, 5.14], [9.62, 3.0, 8.97]], "S": [[10.47, 10.66, 9.39], [2.99, 6.77, 13.7], [0.85, 0.08, 2.26], [3.29, 3.95, 1.57], [0.81, 7.14, 11.06], [8.69, 7.96, 5.19], [0.06, 7.26, 1.28], [12.01, 7.82, 4.9], [6.67, 3.3, 7.24], [7.85, 1.11, 0.86], [9.01, 5.02, 11.55], [5.67, 6.55, 1.87], [6.12, 11.18, 12.8], [1.37, 2.54, 13.24], [9.35, 7.58, 9.47], [6.04, 8.09, 12.68], [5.93, 13.53, 7.76], [11.68, 9.11, 6.46], [1.69, 8.95, 8.1], [12.81, 4.02, 1.9], [6.3, 3.35, 3.29], [10.67, 6.13, 0.6], [1.29, 7.43, 5.05], [0.77, 5.48, 4.7], [1.16, 13.09, 5.33], [10.08, 10.84, 3.84], [1.35, 5.33, 7.8], [3.19, 9.89, 11.34], [5.98, 6.98, 7.54], [6.05, 9.53, 9.51], [9.45, 2.08, 5.66], [4.39, 9.58, 6.23], [3.6, 11.42, 3.48], [1.12, 12.37, 7.22], [7.88, 13.04, 0.94], [0.81, 3.13, 10.11], [13.76, 5.09, 6.46], [6.74, 11.41, 4.48], [10.83, 0.52, 3.1], [9.06, 0.72, 4.05], [1.02, 10.52, 1.71], [7.52, 9.69, 1.68], [1.06, 12.25, 13.1], [9.85, 13.12, 7.21], [2.24, 13.61, 8.42], [9.33, 3.05, 11.23], [2.76, 0.43, 1.53], [3.92, 0.62, 3.1], [12.66, 4.55, 12.45], [11.01, 0.13, 13.28], [9.79, 5.06, 4.17], [11.63, 0.36, 10.01], [12.13, 13.29, 4.18], [9.68, 9.24, 10.64], [10.42, 10.64, 0.6], [4.54, 13.22, 10.65], [4.07, 6.55, 10.41], [13.91, 10.16, 10.44], [4.8, 3.82, 7.9], [8.25, 13.04, 10.43], [12.5, 1.16, 0.15], [11.26, 4.56, 8.98], [4.04, 2.39, 9.19], [4.18, 5.37, 4.72], [12.78, 1.1, 7.21], [0.17, 13.5, 11.75], [5.11, 0.58, 13.55], [4.26, 2.9, 11.14], [12.0, 9.55, 13.84], [10.78, 3.41, 4.99], [6.95, 1.39, 13.02], [8.12, 4.5, 8.15], [4.22, 9.62, 2.77]]}}, "density": {"method": "The volume that VASP's r²SCAN+rVV10 gave after the learned potential's quench.", "known_error": "It was about 4% under the measured density in 32 chalcogenide glasses and films.", "g_per_cm3": 2.79}, "thermal_conductivity": {"method": "Calculated by the harmonic theory of Allen and Feldman, in r²SCAN+rVV10 without spin, by our plane-wave PAW DFT code. That relaxed the cell's atoms again at its volume, to 0.003 eV/Å, and found its force constants by perturbation theory, at 300 eV and Γ. They were interpolated to 4×4×4 wavevectors. The long-ranged forces of the Born charges are left out in this cell, where the filled and empty levels at that k-point, which may be a defect's, lie within 0.5 eV, and the levels there are smeared by 0.05 eV. A mode's diffusivity sums its couplings to the others by the heat flux, and we gave that sum's delta function a Gaussian's standard deviation of 0.58 meV, which is four spacings of the lower half of the modes. The modes have Bose–Einstein statistics, and the structure is frozen at every temperature. Anharmonicity, the long free paths of sound waves, any electrons' heat and a film's interfaces are left out.", "known_error": "It usually reads low, and it failed its check on changes. For about 35 chalcogenide glasses and films at room temperature, it gave a median of about 0.75 of the measured value, and 0.6 to 1.15 for eight in ten. Most bulk selenides read about 0.7, as did Ge₂Sb₂Te₅, the best-measured film, while one laboratory's films and two Te-rich glasses mostly read high. It followed the changes among bulk Ge–Ga–Se glasses, but among like tellurides it did worse than assuming none. Other temperatures are unchecked, and many such glasses soften or crystallise below 600 K.", "at_300_k_w_per_m_k": 0.167, "along_x_y_and_z_at_300_k_w_per_m_k": [0.167, 0.159, 0.174], "by_temperature_w_per_m_k": {"100 K": 0.146, "150 K": 0.157, "200 K": 0.162, "250 K": 0.165, "300 K": 0.167, "400 K": 0.169, "500 K": 0.17, "600 K": 0.17}}, "run_times": ["r²SCAN+rVV10 relaxation, perturbation theory and Allen–Feldman sums in our DFT code (103 atoms): 649 s on 16 vCPUs (AMD EPYC)."]}